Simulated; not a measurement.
{"formula": "Mg3Al2Si3O12", "space_group": "Ia-3d", "property": "relaxed structure and ground state", "method": {"name": "HSEsol", "program": "dft", "in_general": "The crystal is relaxed with density functional theory in a plane-wave PAW code, using HSEsol, a hybrid of PBEsol with a quarter of exact exchange at short range, with spin. DFT starts from a learned potential's guess (PET-MAD or PET-OMat) where that lies near the starting structure, and from the starting structure too where the guess goes far. A few collinear magnetic orders are tried wherever a moment survives, and the relaxation keeps the starting symmetry unless such an order lowers it. All this is at 0 K, for perfectly ordered crystals, without zero-point energy, spin–orbit coupling, a Hubbard U or long-range dispersion forces. Here r²SCAN relaxes each crystal first and searches its magnetic orders. HSEsol then relaxes it again on a coarser k-mesh, and its energy is corrected to the usual mesh by the change that r²SCAN shows between the two. In HSE06, where we tested it, that leaves an error of about 2 meV per atom in an insulator, and up to 20 in a metal. Where both functionals give a crystal no moments and a gap of over 0.15 eV, and r²SCAN shows that the coarser mesh displaces its structure, that is corrected in the same way.", "caveats": ["HSEsol keeps HSE06's screening length, which HSE06's authors chose partly by its agreement with 13 solids' measured band gaps, and this crystal may have been among them."]}, "structure": {"cell": {"a": 11.375}, "sites": [["Mg", "24c", 0.125, 0, 0.25], ["Al", "16a", 0, 0, 0], ["Si", "24d", 0.375, 0, 0.25], ["O", "96h", 0.0328, 0.551, 0.3468]], "relaxed_in": "HSEsol", "starting_structure": "a measured one from the Crystallography Open Database", "before_relaxation": {"space_group": "Ia-3d", "cell": {"a": 11.454}, "sites": [["Mg", "24c", 0.125, 0, 0.25], ["Al", "16a", 0, 0, 0], ["Si", "24d", 0.375, 0, 0.25], ["O", "96h", 0.0329, 0.5503, 0.3467]]}}, "values": {"volume_Å3_per_atom": 9.2, "density_g_per_cm3": 3.64, "formation_energy_eV_per_atom": -3.063, "band_gap_eV": 7.14, "least_direct_gap_eV": 7.19, "magnetic_order": "none"}, "measured": ["Measured at 300 K: a = 11.454 Å (Pavese et al., American Mineralogist 80, 457, 1995; COD 9001685). The relaxed volume is 2.0% smaller. In the measured cell, the relaxed fractional coordinates put every atom within 0.01 Å of its measured place."], "notes_on_the_results": {"notes": ["Relaxed Mg₃Al₂Si₃O₁₂: space group Ia-3d, 80 atoms in the primitive cell, 9.20 Å³ per atom, 3.64 g/cm³", "Neighbours: Mg has 8 O (4 at 2.18 and 4 at 2.32 Å). Al has 6 O at 1.87 Å [AlO₆ octahedron]. Si has 4 O at 1.63 Å [SiO₄ tetrahedron, angles 100 to 115°]. O has 1 Si at 1.63 Å, 1 Al at 1.87 Å (Si–O–Al 130°) and 2 Mg at 2.18 and 2.32 Å. The shortest Mg–Si distance is 2.84 Å, Mg–Al 3.18 Å, Al–Si 3.18 Å, Mg–Mg 3.48 Å and Si–Si 3.48 Å.", "Formation energy: −3.063 eV per atom, from hcp Mg (space group P6_3/mmc), fcc Al (space group Fm-3m), Si (space group Fd-3m) and O₂ molecules.", "Magnetism: no moments.", "r²SCAN had relaxed the crystal to 9.38 Å³ per atom.", "Band gap (HSEsol): 7.14 eV, indirect, from H to Γ. The least direct gap is 7.19 eV, at Γ. On this structure r²SCAN's gap is 6.22 eV, and its least direct gap is 6.28 eV."]}, "run_times": {"this_calculation": ["The learned potential PET-MAD, first guess at the structure, which DFT may not use (80 atoms): 13 s on 4 vCPUs (Intel Xeon).", "r²SCAN single point, 3 runs (80 atoms): from 9 s to 14 s (both of those: 4×4×4 k-mesh) on 16 vCPUs, summing to 33 s.", "r²SCAN single point (80 atoms, 2×2×2 k-mesh): 12 s on 4 vCPUs (AMD EPYC).", "r²SCAN relaxation (80 atoms, 3×3×3 k-mesh, 5 steps): 9 s on 16 vCPUs (AMD EPYC).", "HSEsol relaxation (80 atoms, 2×2×2 k-mesh, 4 steps): 10 min on 16 vCPUs (Intel Xeon).", "r²SCAN single point with band energies, 3 runs (80 atoms, 3×3×3 k-mesh): from 12 s (bands at 11 k-points) to 22 s (bands at 22 k-points) on 16 vCPUs, summing to 50 s.", "HSEsol single point (80 atoms, 2×2×2 k-mesh): 2.9 min on 16 vCPUs (Intel Xeon).", "Together these used 4.0 vCPU-hours."]}}